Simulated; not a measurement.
{"formula": "Li3AgPu2Se6", "space_group": "C2/m", "property": "magnetic ground state among collinear orders", "method": {"name": "r²SCAN", "program": "dft", "known_error": "On compounds of Ce, Yb and the actinides in our tests, it told rightly whether a magnet has a net moment or is an antiferromagnet in 29 of 41, and gave moments to 30 of 43 that have no magnetic order."}, "notes": ["The moments are spins alone, and a site's is that within a sphere whose radius is about 0.4 of its atom's shortest bond.", "A label such as Se1 counts that element's sites, in the structure's order.", "The values with spin–orbit coupling rest on a further run, with no atom moved and the spins started along c. All the others leave it out. A small change in an actinide's spin doesn't show that the coupling matters little.", "A partly filled 5f shell has several states in r²SCAN, and a calculation can end in one that is up to 0.1 eV per atom above the lowest, with another gap and another ranking of the magnetic orders.", "The moments on plutonium are the spins alone, without the orbital moment, which opposes the spin and is usually as large or larger. The real moments on plutonium, and their order, may be quite different, or they may vanish. With five 5f electrons plutonium's real moment is about 1 μB at most, and with six it is zero, so a larger spin here doesn't mean a larger real moment.", "r²SCAN puts the filled 5f levels of plutonium too high and the empty ones too low, so the real gap may be much wider than r²SCAN's."], "caution": "Some of these results are doubtful; see the notes after them.", "values": {"magnetic_order": "antiferromagnetic", "kind_of_order_is_decided_in_this_method": true, "net_moment_μB_per_formula_unit": 0.0, "site_moments_μB": {"Ag": [0.06, -0.06], "Pu": [4.27, -4.27], "Se1": [0.1, -0.1], "Se2": [0.12, -0.12]}, "with_spin_orbit": {"sizes_of_spin_moments_μB": {"Pu": 4.04}}, "without_it_on_the_same_k_points": {"sizes_of_spin_moments_μB": {"Pu": 4.27}}, "list_of_orders": [{"order": "the ground state's order (spins opposed in none of the Pu–Pu pairs at 4.04 Å and all at 6.87 Å)", "energy_meV_per_magnetic_atom": -1.7}, {"order": "parallel spins", "energy_meV_per_magnetic_atom": 0}, {"order": "spins opposed in 1/3 of the Pu–Pu pairs at 4.04 Å and all at 6.87 Å", "energy_meV_per_magnetic_atom": 4.5}, {"order": "spins opposed in 1/3 of the Pu–Pu pairs at 4.04 Å and none at 6.87 Å", "energy_meV_per_magnetic_atom": 5.4}, {"order": "spins opposed in all of the Pu–Pu pairs at 4.04 Å and half at 6.87 Å", "energy_meV_per_magnetic_atom": 46}]}, "structure": {"cell": {"a": 6.962, "b": 12.21, "c": 6.872, "beta": 110.17}, "sites": [["Li", "2a", 0, 0, 0], ["Li", "4g", 0, 0.3362, 0], ["Ag", "2d", 0, 0.5, 0.5], ["Pu", "4h", 0, 0.1659, 0.5], ["Se", "4i", 0.241, 0, 0.7592], ["Se", "8j", 0.2459, 0.1713, 0.249]], "relaxed_in": "r²SCAN", "starting_structure": "a calculated one from the Alexandria database"}, "ground_state": {"method": "r²SCAN", "program": "dft", "energy_above_hull_meV_per_atom": 26}, "notes_on_the_results": {"notes": ["By their coarse meshes of k-points, the list's energies can be several meV off.", "Spins are parallel out to 4.04 Å, and opposed in all of the Pu–Pu pairs at 6.87 Å and in none at 6.96 Å. The spins form alternating (001) layers, 6.5 Å apart.", "This is the lowest state found from 13 collinear starts. The list's distances and energies, per Pu, are from rougher runs with fewer k-points, on the structure relaxed from parallel spins. With the full k-points, and relaxed only where that promised a gain, this state lies 1.7 meV per Pu below parallel spins. Relaxing this order promised next to no gain, so its structure is the one to which the parallel start relaxed. The list leaves out further states, from +7.4 up.", "The ground state's band edges weren't searched for again with spin–orbit coupling, so its gap with that may be too wide.", "A run with spin–orbit coupling can settle in several states, so it was started both afresh and from the saved density of a run without the coupling. The start from the density gives the values with the coupling, since it ended 11 meV per Pu atom below the fresh start, which had a gap of 0.21 eV. These starts can't rule out a still lower state. Each run that read the density was on the DFT code, and its time includes a repeat of the run that saved it."]}}